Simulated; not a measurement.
{"formula": "YSc2Rh", "space_group": "Pnma", "property": "magnetic moments under pressure", "method": {"name": "r²SCAN, from cells of slightly less and more volume with the shape and atoms relaxed, at 0 K", "program": "dft", "known_error": "In our tests of r²SCAN on three strongly magnetic metals, the net moment's fall with pressure was within 12% of the measured one in two of them, but three times too small in YFe₂, and in 29 crystals whose d ln m/d ln V was 1 or more, another meta-GGA found no magnetic order in half, and typically differed by a factor of two in the rest."}, "caution": "The crystal's structure or ground state is in some doubt; see the notes after the results.", "structure": {"cell": {"a": 6.904, "b": 8.939, "c": 6.03}, "sites": [["Y", "4c", 0.0324, 0.25, 0.124], ["Sc", "8d", 0.1735, 0.0625, 0.6652], ["Rh", "4c", 0.3867, 0.25, 0.9196]], "relaxed_in": "r²SCAN", "starting_structure": "a calculated one from the Alexandria database"}, "values": {"log_moment_slope_with_log_volume": 0.65, "hydrostatic_bulk_modulus_GPa": 69.5}, "ground_state": {"method": "r²SCAN", "program": "dft", "energy_above_hull_meV_per_atom": 23, "magnetic_order": "ferromagnetic"}, "notes_on_the_results": {"notes": ["With 2% less and more volume (steps of 0.02 in ln V), and the shape and atoms relaxed, in the same magnetic order, the pressure changes by +1.45 and −1.33 GPa, which is a bulk modulus of 69.5 GPa. Each 1% of volume changes a by 0.19%, b by 0.51% and c by 0.30%.", "The integral of the spin density's size, which is 0.21 μB per atom, changes by −1.48% when squeezed and by +1.12% when stretched, so d ln m/d ln V is 0.65. The net moment changes by +0.005 and −0.010 μB per formula unit.", "The remaining notes are on the crystal's structure and ground state.", "DFT often gives a metal weak moments that the real one lacks, so this one's may not be real."]}, "run_times": {"this_property": ["r²SCAN relaxation in a fixed cell, 6 runs (16 atoms, 240 k-points, spin-polarised): from 72 s (2 steps) to 3.6 min (4 steps) on 16 vCPUs (Intel Xeon), summing to 16 min."]}}